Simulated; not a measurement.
{"material": "amorphous SiO₂/largely crystalline HfO₂ with an oxide layer of Cs, at 3.6×10¹⁴ cations/cm²", "family": "thinner and thicker dipole layers between amorphous silica and largely crystalline hafnia", "design": {"dopant": "Cs", "codopant": null, "share": 50, "cations": 4}, "added_cations_1e14_per_cm2": {"Cs": 3.63}, "method": "Learned potentials made this structure. NEP89 quenched the two films, and PET-MAD relaxed them, and then, with every mass set to 25 u, melted the middle of the stack at 5000 K, held it at 3200 K for 4.5 ps, cooled it to 1400 K in 9 ps and then to 100 K, and relaxed it. r²SCAN at 500 eV (PAW, Γ point, dipole correction) then relaxed it for up to 12 steps, towards 0.12 eV/Å. Atoms tagged 0 stayed where the potentials put them, and those tagged 2 moved as one body. The undoped stacks' and crystalline oxides' values were calculated beforehand in the DFT code, with the same PAW files. A threshold shift is the vacuum step of a blank, which is the same stack with a layer of HfO₂, less this stack's. The blank's layer has as many cations as this one. What HSE06 adds to the blank is taken from a blank with eight. No cell was tested for whether bonds still join the silica to the hafnia.", "check_against_measurements": "At this dose the method failed its check. With La, Al and Y, mean shifts from the blank were 0.165 V off, where predicting no shift gives 0.166, though the three came out in the measured order. From the stack with no layer, which wasn't the check's zero, they were 0.05 V off. The measured values were interpolated or scaled from other doses, and the other elements and quantities are unchecked at this one. No measured shift was compared for Cs.", "limits": "There is no silicon channel, gate metal or fixed charge, and the layer was put at the interface by hand. The potentials have no explicit long-range electrostatics. PET-MAD's energies favour large dipoles more than r²SCAN's do, so it probably exaggerates differences between layers. The slab's free faces can set its gap. The melt's height is fixed by an assumed volume for each oxide, which the added thickness mostly repeats.", "note": "This is one small glass. Its step scatters from glass to glass by 0.6 to 1.2 V, depending on the layer, so only the mean of many is a prediction. A state's shares are as the DFT code divides it among the atoms, and another division would give other shares.", "zero_of_the_shifts": "The blank only adds HfO₂ to HfO₂, which should shift nothing, yet its vacuum step lies 0.21 ± 0.05 V from that of the stack with no layer, for an unknown cause. So the zero of these shifts is unsure by about that much, and those from the blank were mostly more negative than the measured ones.", "threshold_shift_of_all_cells_V": {"mean": -1.535, "standard_error": 0.116, "cells": 126, "mean_from_the_stack_with_no_layer": -1.317}, "r2SCAN": {"vacuum_step_hafnia_less_silica_eV": 1.206, "slab_gap_eV": 2.811, "highest_filled_state_shares": {"O": 0.9, "Si": 0.0, "Hf": 0.07, "Cs": 0.03}, "lowest_empty_state_shares": {"O": 0.67, "Si": 0.3, "Hf": 0.0, "Cs": 0.03}, "threshold_shift_V": -2.873, "largest_force_left_eV_per_angstrom": 0.095, "dopants": {"Cs": {"effective_coordination_number": 6.98, "oxygen_bond_angstrom": 3.107, "share_of_its_oxygens_on_Si": 0.72, "share_of_its_oxygens_on_Hf": 0.28}}, "Si_O_Si_bridges": 48, "oxygens_on_one_Si": 1, "O_O_bonds": 0}, "structure_from_the_learned_potentials": {"cell_angstrom": [10.5, 10.5, 29.0], "elements": "O O O Si O O Si O O Si Si Si O O Si Si O Si O Si O Si Si Si O O Si O Si O O O Si Si O O Si O O Si O O Si O O O O O O O O O O Si O Si Si O O Si O O O O O O O O Si O O O O O O O Hf Hf Hf Hf Hf Hf O Hf O Hf O O O O Hf O Hf O O O Hf O O Hf O O O O O O Hf Hf O O O O Hf Hf O O O O O O O O O O Hf O O O O O Hf Hf Hf Hf O Hf O Hf O O O O O Hf O O Cs Cs Cs Cs", "tags": "100100001000001110111101111100100010100001000010111100110001100001110101211222212111111212221122221122111111212121212111212221212211222212121221111111", "positions_angstrom": [[1.126, 10.302, 12.957], [1.394, 6.51, 7.69], [8.62, 4.161, 5.433], [0.73, 6.573, 11.281], [8.257, 10.079, 8.973], [5.277, 7.773, 5.905], [3.845, 8.242, 6.473], [9.301, 0.424, 6.871], [4.961, 8.421, 10.312], [4.896, 7.31, 9.183], [1.675, 0.043, 9.058], [8.517, 4.153, 8.561], [9.757, 8.275, 7.604], [2.667, 0.768, 8.022], [8.513, 9.969, 10.542], [6.429, 1.248, 11.282], [5.53, 10.438, 11.396], [6.628, 7.547, 6.759], [4.476, 5.913, 9.928], [2.549, 0.158, 12.146], [4.015, 2.413, 10.2], [7.781, 7.991, 12.388], [4.367, 3.67, 6.476], [5.002, 8.833, 11.899], [10.083, 9.836, 10.959], [8.38, 3.758, 12.614], [8.671, 4.984, 11.705], [0.817, 7.832, 12.292], [2.022, 5.938, 6.308], [6.277, 7.185, 8.326], [7.846, 8.542, 10.867], [3.202, 4.806, 6.341], [3.911, 0.792, 7.011], [8.727, 9.536, 7.522], [6.478, 2.145, 9.88], [3.847, 7.892, 8.077], [10.487, 9.221, 12.414], [3.892, 2.138, 6.053], [4.679, 3.568, 8.065], [0.535, 7.675, 8.411], [0.061, 2.708, 6.602], [5.662, 2.304, 12.319], [7.195, 4.681, 6.103], [7.486, 8.92, 6.691], [1.434, 8.998, 8.655], [0.747, 5.16, 5.591], [9.069, 8.785, 13.137], [3.81, 9.864, 6.23], [0.147, 7.046, 9.841], [7.968, 0.74, 11.407], [6.322, 8.5, 12.905], [3.026, 1.72, 12.496], [7.202, 4.192, 7.641], [10.064, 4.243, 6.252], [7.964, 6.392, 12.283], [3.824, 5.883, 11.454], [5.148, 2.332, 8.994], [7.341, 6.294, 6.042], [0.371, 0.977, 8.857], [4.166, 2.716, 11.808], [2.247, 0.138, 10.556], [2.702, 7.331, 5.718], [9.688, 4.899, 7.704], [8.979, 2.593, 8.678], [5.714, 4.137, 5.625], [2.221, 5.996, 11.152], [3.935, 4.318, 12.047], [8.387, 4.796, 10.041], [9.943, 1.676, 7.726], [4.341, 7.094, 12.348], [5.21, 1.019, 8.007], [3.61, 9.514, 12.595], [9.974, 0.869, 23.567], [1.23, 4.439, 17.914], [9.952, 1.946, 19.352], [1.225, 3.262, 21.551], [2.977, 4.679, 22.032], [1.225, 2.017, 23.139], [8.231, 7.261, 23.142], [9.98, 5.714, 18.311], [6.477, 4.68, 22.032], [8.209, 3.009, 19.347], [6.443, 1.905, 19.775], [8.284, 8.356, 19.4], [10.309, 5.354, 11.764], [2.985, 0.488, 18.33], [1.32, 9.681, 17.854], [8.236, 8.51, 21.56], [8.208, 4.441, 17.884], [1.226, 5.79, 21.752], [9.978, 9.925, 22.045], [1.228, 8.511, 21.559], [1.211, 2.996, 19.35], [1.433, 1.684, 17.785], [9.981, 8.558, 23.522], [2.976, 8.559, 23.515], [8.226, 2.014, 23.137], [2.974, 3.312, 23.507], [1.24, 6.888, 17.821], [6.484, 5.739, 18.316], [9.975, 3.31, 23.512], [4.726, 0.541, 21.748], [9.996, 9.622, 19.863], [4.696, 9.652, 17.898], [6.455, 9.67, 19.911], [6.468, 7.181, 19.682], [4.715, 8.291, 19.401], [2.967, 5.702, 18.335], [4.728, 5.794, 21.744], [2.985, 4.438, 19.888], [6.474, 3.311, 23.503], [9.879, 0.866, 15.94], [2.974, 9.928, 22.041], [6.452, 0.46, 18.34], [2.981, 6.117, 23.56], [6.478, 4.45, 19.874], [8.228, 0.537, 21.753], [9.967, 4.429, 19.874], [8.244, 6.886, 17.877], [2.996, 1.918, 19.758], [2.976, 0.871, 23.563], [10.002, 7.13, 19.695], [1.224, 0.539, 21.754], [4.724, 3.267, 21.549], [6.476, 9.928, 22.04], [7.947, 1.713, 17.775], [6.478, 6.117, 23.56], [4.701, 6.877, 17.823], [8.232, 3.262, 21.551], [8.229, 5.79, 21.748], [9.962, 0.512, 17.737], [4.73, 3.039, 19.41], [4.725, 2.017, 23.133], [4.729, 7.263, 23.138], [9.977, 6.115, 23.564], [9.978, 4.677, 22.037], [4.73, 1.628, 17.862], [1.228, 7.262, 23.143], [4.734, 4.435, 17.922], [6.479, 8.559, 23.512], [2.974, 9.684, 19.903], [4.727, 8.516, 21.556], [6.474, 0.87, 23.561], [1.187, 8.362, 19.385], [8.158, 9.716, 17.929], [2.967, 7.173, 19.691], [0.458, 2.752, 14.285], [7.163, 2.904, 15.08], [1.613, 3.8, 9.37], [3.089, 8.251, 15.346]]}, "structure_after_r2SCAN": {"cell_angstrom": [10.5, 10.5, 29.0], "elements": "O O O Si O O Si O O Si Si Si O O Si Si O Si O Si O Si Si Si O O Si O Si O O O Si Si O O Si O O Si O O Si O O O O O O O O O O Si O Si Si O O Si O O O O O O O O Si O O O O O O O Hf Hf Hf Hf Hf Hf O Hf O Hf O O O O Hf O Hf O O O Hf O O Hf O O O O O O Hf Hf O O O O Hf Hf O O O O O O O O O O Hf O O O O O Hf Hf Hf Hf O Hf O Hf O O O O O Hf O O Cs Cs Cs Cs", "tags": "100100001000001110111101111100100010100001000010111100110001100001110101211222212111111212221122221122111111212121212111212221212211222212121221111111", "positions_angstrom": [[1.135, 10.317, 12.954], [1.394, 6.51, 7.69], [8.62, 4.161, 5.433], [0.727, 6.605, 11.276], [8.257, 10.079, 8.973], [5.277, 7.773, 5.905], [3.845, 8.242, 6.473], [9.301, 0.424, 6.871], [4.964, 8.432, 10.3], [4.896, 7.31, 9.183], [1.675, 0.043, 9.058], [8.517, 4.153, 8.561], [9.757, 8.275, 7.604], [2.667, 0.768, 8.022], [8.512, 9.968, 10.546], [6.43, 1.254, 11.265], [5.535, 10.444, 11.389], [6.628, 7.547, 6.759], [4.476, 5.914, 9.913], [2.548, 0.167, 12.144], [4.008, 2.416, 10.184], [7.781, 7.988, 12.385], [4.367, 3.67, 6.476], [4.998, 8.825, 11.895], [10.082, 9.848, 10.963], [8.385, 3.712, 12.474], [8.671, 5.0, 11.674], [0.82, 7.862, 12.281], [2.022, 5.938, 6.308], [6.277, 7.185, 8.326], [7.86, 8.536, 10.86], [3.202, 4.806, 6.341], [3.911, 0.792, 7.011], [8.727, 9.536, 7.522], [6.486, 2.15, 9.86], [3.847, 7.892, 8.077], [10.48, 9.247, 12.427], [3.892, 2.138, 6.053], [4.679, 3.568, 8.065], [0.535, 7.675, 8.411], [0.061, 2.708, 6.602], [5.657, 2.322, 12.275], [7.195, 4.681, 6.103], [7.486, 8.92, 6.691], [1.434, 8.998, 8.655], [0.747, 5.16, 5.591], [9.068, 8.779, 13.13], [3.81, 9.864, 6.23], [0.134, 7.064, 9.837], [7.967, 0.744, 11.396], [6.322, 8.5, 12.883], [3.028, 1.726, 12.482], [7.202, 4.192, 7.641], [10.064, 4.243, 6.252], [7.954, 6.388, 12.27], [3.817, 5.889, 11.434], [5.148, 2.332, 8.994], [7.341, 6.294, 6.042], [0.371, 0.977, 8.857], [4.16, 2.726, 11.793], [2.246, 0.145, 10.551], [2.702, 7.331, 5.718], [9.688, 4.899, 7.704], [8.979, 2.593, 8.678], [5.714, 4.137, 5.625], [2.216, 6.027, 11.127], [3.908, 4.324, 12.018], [8.394, 4.85, 10.003], [9.943, 1.676, 7.726], [4.339, 7.098, 12.324], [5.21, 1.019, 8.007], [3.608, 9.521, 12.569], [9.526, 0.677, 23.223], [0.779, 4.244, 17.544], [9.538, 1.754, 19.029], [0.777, 3.07, 21.207], [2.529, 4.487, 21.688], [0.777, 1.825, 22.795], [7.782, 7.069, 22.798], [9.53, 5.533, 17.977], [6.029, 4.488, 21.688], [7.778, 2.82, 19.03], [5.999, 1.709, 19.432], [7.83, 8.152, 19.055], [10.302, 5.391, 11.756], [2.554, 0.302, 18.027], [0.892, 9.499, 17.526], [7.788, 8.319, 21.216], [7.78, 4.232, 17.543], [0.778, 5.598, 21.408], [9.53, 9.734, 21.701], [0.78, 8.319, 21.215], [0.781, 2.819, 19.022], [1.025, 1.518, 17.444], [9.533, 8.366, 23.178], [2.528, 8.368, 23.171], [7.778, 1.822, 22.793], [2.526, 3.12, 23.163], [0.793, 6.704, 17.486], [6.038, 5.543, 17.97], [9.527, 3.118, 23.168], [4.277, 0.349, 21.404], [9.547, 9.434, 19.491], [4.247, 9.461, 17.561], [6.007, 9.468, 19.559], [6.019, 6.976, 19.334], [4.271, 8.093, 19.07], [2.522, 5.517, 18.007], [4.28, 5.602, 21.4], [2.523, 4.238, 19.536], [6.026, 3.119, 23.159], [9.504, 0.71, 15.644], [2.526, 9.736, 21.697], [6.007, 0.266, 18.014], [2.533, 5.925, 23.216], [6.034, 4.248, 19.52], [7.78, 0.346, 21.409], [9.53, 4.235, 19.528], [7.797, 6.687, 17.537], [2.558, 1.72, 19.44], [2.528, 0.679, 23.219], [9.551, 6.94, 19.358], [0.776, 0.347, 21.41], [4.275, 3.076, 21.205], [6.028, 9.737, 21.697], [7.554, 1.485, 17.493], [6.03, 5.926, 23.216], [4.252, 6.694, 17.48], [7.784, 3.07, 21.207], [7.781, 5.599, 21.404], [9.504, 0.302, 17.455], [4.29, 2.85, 19.072], [4.276, 1.825, 22.789], [4.281, 7.072, 22.795], [9.529, 5.924, 23.221], [9.53, 4.485, 21.693], [4.287, 1.441, 17.528], [0.78, 7.07, 22.799], [4.275, 4.248, 17.586], [6.031, 8.368, 23.168], [2.532, 9.477, 19.565], [4.279, 8.324, 21.212], [6.026, 0.679, 23.217], [0.742, 8.168, 19.05], [7.709, 9.501, 17.574], [2.524, 6.972, 19.356], [0.701, 2.669, 14.756], [7.323, 2.537, 14.856], [1.457, 3.72, 9.6], [2.714, 8.096, 15.19]]}, "run_times": ["melt and quench of 2 cells with the learned potential PET-MAD, 64 runs (150 atoms): 2,106 to 4,467 s each on 4 vCPUs (AMD EPYC, Intel Xeon).", "r²SCAN relaxation, 127 runs (150 atoms): 109 to 1,030 s each on 16 vCPUs (AMD EPYC, Intel Xeon).", "HSE06 single point, 4 runs (150 atoms): 405 to 669 s each on 16 vCPUs (AMD EPYC, Intel Xeon)."]}